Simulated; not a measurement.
{"formula": "LaSe2", "space_group": "P2_1/c", "property": "doping limits", "method": {"name": "r²SCAN+rVV10 supercells of the charged native defects, at one k-point, corrected for their size, and set against HSE06's band edges", "program": "VASP 6.6.1, with our DFT code for the band edges and the permittivity, and pydefect 0.10.1 for the correction", "known_error": "Where two crystals' limits differed by 0.75 eV or more, the one with the lower value had reached the higher measured carrier density in 26 of 26 p-type pairs, mostly against three oxides, and 36 of 47 n-type ones, and in wide gaps the limits can be too hopeful by 0.7 eV or more."}, "notes": ["The limits are from vacancies of La and Se; the vacancy of a whole Se₂ group; interstitial La and Se; the antisites La on Se and Se on La. Net charges are in brackets, with any spin. The elements' usual charges are no guide here, so each is taken with its electrons paired at growing charges of both signs, up to one that is too great for it, and beyond 4 only as far as its ions' full charges lead. One that involves only La keeps its usual charge, though. Unpaired electrons are tried where one of those states has a level for them. A listed state needn't be the defect's stable one anywhere in the gap, and at a high charge may include carriers that the host traps beside it. A defect that rebuilds its bonds in a way that wasn't calculated may cost less, which would make a limit too hopeful. No group was calculated as an interstitial. The supercell has 48 atoms, and its images lie 12.0 Å apart. There, at one mean-value k-point, away from Γ, VASP relaxed 84 defect structures with PBEsol, and then, with r²SCAN+rVV10, each defect's best at each charge that it held. A relaxation stops, often at its first step in the second functional, once it is predicted to gain under 4 meV more in the first or 8 meV in the second, and that gain is counted. One that runs out of steps may have up to 50 meV left. The size correction (after Kumagai and Oba) uses a static permittivity of 17 to 41 by axis.", "A limit is the Fermi level at which the first of these native defects costs nothing, and says nothing of whether a dopant dissolves or is shallow."], "caution": "The crystal's structure or ground state is in some doubt; see the notes after the results.", "structure": {"cell": {"a": 8.585, "b": 4.262, "c": 8.516, "beta": 90.16}, "sites": [["La", "4e", 0.2236, 0.2211, 0.3727], ["Se", "4e", 0.1344, 0.7418, 0.1253], ["Se", "4e", 0.4978, 0.6762, 0.384]], "relaxed_in": "r²SCAN+rVV10", "starting_structure": "a calculated one from the Materials Project"}, "values": {"host_band_gap_eV": 0.68, "p_type_limit_above_valence_band_eV": -0.79, "n_type_limit_below_conduction_band_eV": null, "growth_for_these_limits": "the best for each doping"}, "ground_state": {"method": "r²SCAN+rVV10", "program": "our DFT code", "energy_above_hull_meV_per_atom": 0, "magnetic_order": "none"}, "notes_on_the_results": {"notes": ["Aligned by the mean electrostatic potential, HSE06's valence-band top lies 0.18 eV below r²SCAN+rVV10's, and its conduction-band bottom 0.05 eV above r²SCAN+rVV10's, whose gap is 0.44 eV with the supercell's settings. The chemical potentials are bounded by the crystal's competing phases, calculated in our DFT code with r²SCAN+rVV10 at 0 K. Any lower form of its own formula is ignored.", "p-type limit: −0.79 eV, counted from the valence-band top into the gap, and so inside the band. Only with the Fermi level there would the Se vacancy (2+) cost nothing. This is in the growth that favours p-type doping most, with chemical potentials, counted from the elements at 0 K, of −6.13 eV for La and 0.00 eV for Se, in equilibrium with elemental Se.", "In that growth, with the Fermi level at the valence-band top, the formation energies, in the order in which the donors would pin it, are 1.57 eV for the Se vacancy (2+), 3.63 eV for interstitial Se (4+), 3.01 eV for interstitial Se (3+, spin 1/2), 2.07 eV for the Se₂ vacancy (2+), 2.46 eV for interstitial Se (2+), 8.71 eV for La on Se (5+), 5.37 eV for La on Se (3+), 6.20 eV for interstitial La (3+), 2.08 eV for Se on La (+) and 4.90 eV for La on Se (+). Where a defect costs more at a greater charge, by these energies it never takes that charge with the Fermi level in the gap. Around the Se vacancy (2+), its nearest Se (at first 2.48 Å away) moves about 0.55 Å outwards.", "n-type limit: not settled, since the whole cell rearranged around one form of Se on La (3−) and Se on La (5−), which might pin first. The structures that did settle put it at 0.22 eV or more, counted from the conduction-band bottom into the gap. With the Fermi level at that value, the Se vacancy (2−) costs nothing. This is in the same growth.", "In that growth, with the Fermi level at the conduction-band bottom, the formation energies, in the order in which the acceptors would pin it, are −0.43 eV for the Se vacancy (2−), −0.07 eV for the La vacancy (3−), 0.14 eV for the Se₂ vacancy (2−), 0.32 eV for the Se vacancy (−, spin 1/2), 1.29 eV for Se on La (3−), 1.11 eV for Se on La (2−, spin 1/2), 1.12 eV for Se on La (−), 3.20 eV for interstitial Se (2−) and 3.15 eV for interstitial Se (−, spin 1/2). Where a defect costs more at a greater charge, by these energies it never takes that charge with the Fermi level in the gap. For interstitial Se (4−) there is only a rough estimate from PBEsol, by which it would pin the Fermi level later. Around the Se vacancy (2−), its nearest Se (at first 2.48 Å away) moves about 0.1 Å inwards.", "The Se vacancy (4+), the Se vacancy (3+), the Se₂ vacancy (4+), the Se₂ vacancy (3+), La on Se (2+), Se on La (3+) and Se on La (2+) are left out, since each doesn't hold that charge here, and takes electrons from the valence band or from distant atoms. The Se vacancy (4−), the Se vacancy (3−), the Se₂ vacancy (4−), the Se₂ vacancy (3−), La on Se (−), La on Se (3−) and La on Se (2−) are left out, since each doesn't hold that charge here, and gives electrons to the conduction band or to distant atoms. Whether a defect holds a charge was tested only in PBEsol or r²SCAN, so a state that is left out might be held with the Fermi level between r²SCAN's band edge and HSE06's. The p-type limit lies beyond r²SCAN's own band edge, so such a state could pin the Fermi level sooner. A hole or an electron in a wide orbital that is made of a band's own states is taken to move with that band's edge from r²SCAN to HSE06. The formation energies above include that change, which is 0.18 eV for the Se vacancy (−, spin 1/2). Far inside a band, a charge state that wasn't calculated can form first. So may one that the defect doesn't hold at the band's edge. Such a limit can therefore be too hopeful, by up to about 1 eV.", "The remaining notes are on the crystal's structure and ground state.", "In r²SCAN+rVV10, a gap as narrow as this crystal's is often half the real one, or less."]}, "run_times": {"this_property": ["Our DFT code, r²SCAN single point, 2 runs (12 atoms): 10 s (36 k-points) and 18 s (108 k-points) on 4 vCPUs (AMD EPYC).", "Our DFT code, r²SCAN single point with band energies (12 atoms, 72 k-points, bands at 147 k-points): 20 s on 16 vCPUs (AMD EPYC).", "Our DFT code, r²SCAN single point with band energies, 3 runs (12 atoms, 72 k-points): from 13 s (bands at 4 k-points) to 19 s (bands at 31 k-points) on 4 vCPUs (AMD EPYC), summing to 49 s.", "Our DFT code, HSE06 single point with band energies (12 atoms, 72 k-points, bands at 2 k-points): 6.6 min on 16 vCPUs (AMD EPYC).", "Our DFT code, r²SCAN DFPT Γ-point phonons, permittivity and Born charges with their ground state (12 atoms, 72 k-points, 270-point k-mesh for the density and further k-points of its own for the field's response): 4.4 min on 16 vCPUs (AMD EPYC).", "pydefect, finite-size charge corrections, 104 runs: 2 to 3 s each on 4 vCPUs, summing to 3.6 min.", "Its runs, timed or not, include those on the perfect crystal, and any on an element, but not those behind its hull of competing phases."]}}